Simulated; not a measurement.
{"series": "The hops that limit the travel of guests between the sites in zinc-blende AlAs, at the charge +1", "what_changes": "the guest", "about": "These values are gathered from the members' own records, and the series may have further members that aren't given here. A pair of members is compared in the methods that have both. The methods disagree on it if two put it in opposite orders, each by more than any stated margin, and it's otherwise too close to tell if one is within that margin. Signs are counted likewise. A percentage is null where the mean size is within the margin. Agreement between methods doesn't show that they're right.", "quantities": [{"quantity": "the migration volume, in Å³", "methods_and_checks": ["Plane-wave PAW DFT, from supercells' stresses, with each method on its own lattice. This kind missed its check against measurements. The main methods missed five measured migration volumes, all small, by 93% of their mean size on average. Only one was in a host with a gap, germanium, where r²SCAN has the right sign but over twice the size. No saddle's anisotropy was checked. A migration volume can depend on the supercell's size, mostly in oxides and Ge. In r²SCAN a larger supercell changed 13 of 77 migration volumes by over 10% and 0.5 Å³, with a median of 19% among those. Ten of them were among the 32 in oxides, and two among the five in Ge."], "members": [{"member": "an interstitial Ag", "r²SCAN": 4.4, "HSE06": 4.4, "PBEsol": 4.4}, {"member": "an interstitial Au", "r²SCAN": -3.4, "HSE06": -3.5, "PBEsol": -3.2}, {"member": "an interstitial B", "r²SCAN": -10.3, "HSE06": -9.9, "PBEsol": -6.6}, {"member": "an interstitial Br", "note": "The atom that moves most is As.", "r²SCAN": 4.7, "HSE06": 4.9, "PBEsol": 4.8}, {"member": "an interstitial Cl", "r²SCAN": 3.2, "HSE06": 3.4, "PBEsol": 3.4}, {"member": "an interstitial Cr", "r²SCAN": 5.9, "HSE06": 5.4, "PBEsol": 6.4}, {"member": "an interstitial Cu", "r²SCAN": -0.7, "HSE06": -0.8, "PBEsol": -0.8}, {"member": "an interstitial Ga", "r²SCAN": 8.5, "HSE06": 7.5, "PBEsol": 7.2}, {"member": "an interstitial H", "r²SCAN": -6.8, "HSE06": -7.1, "PBEsol": -7.0}, {"member": "an interstitial Hf", "note": "By the search, a change of spin on the way could lower the barrier.", "r²SCAN": 3.2, "HSE06": 3.5, "PBEsol": 1.7}, {"member": "an interstitial In", "r²SCAN": -1.0, "HSE06": -1.7, "DD-r²SCAN": -0.6}, {"member": "an interstitial Li", "r²SCAN": 2.3, "HSE06": 2.2, "PBEsol": 2.2}, {"member": "an interstitial P", "note": "The atom that moves most is As.", "r²SCAN": -0.2, "HSE06": 0.1, "PBEsol": 0.3}, {"member": "an interstitial Sb", "note": "The atom that moves most is As. In its lowest form the added Sb has taken a site of As, and the lattice nearby has made room for the As that it ousted.", "r²SCAN": -3.4, "HSE06": -3.9, "PBEsol": -4.3}, {"member": "an interstitial Ti", "r²SCAN": 11.9, "HSE06": 12.0, "PBEsol": 12.2}, {"member": "an interstitial Zr", "note": "By the search, a change of spin on the way could lower the barrier.", "r²SCAN": 1.6, "HSE06": 1.7, "PBEsol": -0.5}], "agreement": {"margin": 0.7, "all methods": {"on_each_member's_sign": {"agree": 12, "disagree": 0, "too_close_to_tell": 4}, "on_each_pair's_order": {"agree": 109, "disagree": 1, "too_close_to_tell": 10}}, "HSE06 against r²SCAN": {"on_each_member's_sign": {"agree": 14, "disagree": 0, "too_close_to_tell": 2}, "on_each_pair's_order": {"agree": 113, "disagree": 0, "too_close_to_tell": 7}, "mean_difference": -0.106, "mean_absolute_difference_as_percent_of_the_mean_size": 6.9, "mean_absolute_difference_in_changes_between_members_as_percent_of_their_mean_size": 7.0}, "PBEsol against r²SCAN": {"on_each_member's_sign": {"agree": 12, "disagree": 0, "too_close_to_tell": 3}, "on_each_pair's_order": {"agree": 96, "disagree": 1, "too_close_to_tell": 8}, "mean_difference": -0.0467, "mean_absolute_difference_as_percent_of_the_mean_size": 16.6, "mean_absolute_difference_in_changes_between_members_as_percent_of_their_mean_size": 19.6}}}]}